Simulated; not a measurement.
{"formula": "(NH4)2PO3F", "space_group": "Pna2_1", "property": "refractive index and optical absorption", "method": {"name": "r²SCAN+rVV10 by independent particles, moved to HSE06's gap, without excitons, local fields, phonons or spin–orbit coupling", "program": "dft", "known_error": "In our tests on three crystals of molecules or rare-gas atoms the refractive index was 6 to 9% too high, partly because their relaxed cells are denser than the measured ones."}, "notes": ["The onsets rest on HSE06's gap, which is too narrow in such crystals, and leave out excitons, which lower a real edge and so take back much of that error, or reverse it. In our two tests, that gap lay 0.3 and 0.4 eV above the measured edge of absorption.", "The remaining notes are on the crystal's structure and ground state.", "In a crystal of molecules, the gap in r²SCAN+rVV10 was typically 35 to 45% narrower than by G₀W₀ in our tests."], "values": {"refractive_index_at_long_wavelengths": 1.48, "electronic_permittivity": 2.19, "refractive_index_at_589_nm": 1.49, "refractive_index_at_589_nm_by_polarisation": {"along a": 1.47, "along b": 1.5, "along c": 1.49}, "birefringence_at_long_wavelengths": 0.025, "birefringence_at_589_nm": 0.026, "abbe_number": 83, "onset_of_direct_absorption_at_1_per_μm_eV": 7.62, "onset_above_band_gap_eV": 0.97, "onset_of_direct_absorption_at_10_per_μm_eV": 8.67, "direct_absorption_at_589_nm_per_μm": 0, "efficiency_of_an_ideal_solar_cell_0.5_μm_thick_by_direct_absorption_percent": 0.0}, "structure": {"cell": {"a": 7.865, "b": 11.289, "c": 5.943}, "sites": [["N", "4a", 0.0908, 0.1884, 0], ["N", "4a", 0.1403, 0.5395, 0.0041], ["H", "4a", 0.0303, 0.8245, 0.563], ["H", "4a", 0.0098, 0.5291, 0.0188], ["H", "4a", 0.0905, 0.2175, 0.8373], ["H", "4a", 0.1589, 0.1098, 1.0085], ["H", "4a", 0.1557, 0.2498, 0.0981], ["H", "4a", 0.1726, 0.6255, 0.0519], ["H", "4a", 0.1766, 0.5232, 0.8391], ["H", "4a", 0.2009, 0.4774, 0.1043], ["P", "4a", 0.1883, 0.8736, 0.9859], ["O", "4a", 0.2012, 0.7704, 0.1436], ["O", "4a", 0.2144, 0.4842, 0.5569], ["O", "4a", 0.2143, 0.8464, 0.7378], ["F", "4a", 0.0065, 0.0844, 0.498]], "relaxed_in": "r²SCAN+rVV10", "starting_structure": "a measured one from the Crystallography Open Database"}, "ground_state": {"method": "r²SCAN+rVV10", "program": "dft", "energy_above_hull_meV_per_atom": 0, "magnetic_order": "none"}, "notes_on_the_results": {"notes": ["Every transition is moved up by 1.31 eV, which makes the least direct gap 6.65 eV, as in HSE06. That is also its band gap.", "The transition across r²SCAN+rVV10's least direct gap, at Γ, is forbidden or nearly so: its Kane energy 2|p|²/m is under 0.01 eV. The first transition at that point whose mean Kane energy is 1 eV or more lies 1.62 eV higher.", "Direct absorption that is under 1 per μm, but can still matter in a thick piece, begins at the least direct gap of 6.65 eV.", "Some polarisation reaches 1 per μm at 7.51 eV, and at 7.79 eV all of them do, a spread of 0.28 eV. By axis, it is first reached at 7.79 eV along a, 7.65 eV along b and 7.51 eV along c.", "Up to 14 eV, the mean ε₂, smoothed by 0.1 eV, has a peak of 1.9 at 12.0 eV."]}, "run_times": {"this_property": ["HSE06 single point with band energies (60 atoms, 18 k-points, bands at 6 k-points): 65 s on 16 vCPUs (Intel Xeon).", "r²SCAN+rVV10 single point with independent-particle optics (60 atoms, 36 k-points, 18-point k-mesh for the optics, 231 bands, k·p interpolation between the k-points): 49 s on 16 vCPUs (AMD EPYC).", "r²SCAN+rVV10 single point with independent-particle optics (60 atoms, 36 k-points, 1 k-point for the optics, 93 empty bands): 30 s on 16 vCPUs (AMD EPYC).", "Together these used 38 vCPU-minutes."]}}